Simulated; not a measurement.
{"formula": "Mn3PtS8", "space_group": "R-3m", "property": "lattice thermal conductivity", "of": {"temperature_K": 300}, "method": {"name": "the phonons' Boltzmann equation with three-phonon, four-phonon and isotope scattering but none by spins, and wave-like tunnelling between branches, on forces from r²SCAN+rVV10", "program": "The DFT code, phono3py 4.13 and FourPhonon 1.3, with our own scripts for the force constants", "known_error": "In our test of r²SCAN+rVV10 near 300 K on 14 crystals of layers or chains, and none of molecules, it was typically a factor of 1.4 from the measured value, and mostly too high. None of those was a metal or a magnet, or held hydrogen."}, "notes": ["The conductivity is a mean over directions, for the perfect lattice as it is at 0 K, whether or not that survives to this temperature.", "The force constants were fitted to the forces in 46 randomly displaced supercells, with Born charges found by perturbation theory with PBEsol+U, on the crystal as relaxed in that, with a U of 3.9 eV on Mn.", "Across weak bonds the value is the least sure: in three layered crystals, other random supercells moved it by 11 to 24%, and the ratio of the best direction to the worst by up to 37%.", "The strongest bonds set the cubic forces' share, which says little of a loosely held atom.", "The carriers' medians are weighted by the heat that each mode carries, and that of the free path needn't be the product of the other two. These medians follow whichever modes still carry the heat, so more scattering can raise them.", "The carriers' speed along a direction is only its part that way, and the figures that name no direction are of the mean.", "Branches are counted from the lowest at each wavevector.", "The phonons' mesh has 729 wavevectors, and a listed mode's share of the heat is that of all its equivalent wavevectors together. The modes nearest Γ also stand for the longer waves that the mesh misses, so their shares, and those of the lowest frequencies, depend on the mesh.", "Tunnelling between branches is in the conductivity, and is left out of the shares of the heat and of the medians.", "The grains' walls are taken to scatter every phonon. The values by axis within one grain include tunnelling.", "The crystal is taken as perfectly ordered, and any mixing of its elements on one kind of site, as in a solid solution, would usually lower the conductivity, and greatly if their masses differ widely.", "An element's sites are numbered in the order in which the structure lists them.", "The heat capacity and the diffusivity too are the vibrations' alone.", "Wavevectors q are in the reciprocal axes of the conventional cell.", "The values leave out spin–orbit coupling.", "The remaining notes are on the crystal's structure and ground state.", "A non-collinear magnetic order, of which none was calculated, may be lower.", "Without a U, the gap in r²SCAN+rVV10 of a compound with moments on an open d shell can be several times too narrow.", "r²SCAN+rVV10 can choose the wrong magnetic order, or give one to a crystal that really has none."], "caution": "The crystal's structure or ground state is in some doubt; see the notes after the results.", "structure": {"cell": {"a": 6.764, "c": 17.201}, "sites": [["Mn", "9d", 0.5, 0, 0.5], ["Pt", "3b", 0, 0, 0.5], ["S", "6c", 0, 0, 0.2426], ["S", "18h", 0.1641, 0.8359, 0.0902]], "relaxed_in": "r²SCAN+rVV10", "starting_structure": "a calculated one from the Alexandria database"}, "values": {"conductivity_W_per_m_K": 25, "conductivity_by_axis_W_per_m_K": {"a": 35, "b": 35, "c": 3.1}, "isotopically_pure_conductivity_W_per_m_K": 25, "conductivity_in_100_nm_grains_W_per_m_K": 11, "conductivity_by_axis_within_one_100_nm_grain_W_per_m_K": {"a": 16, "b": 16, "c": 1.2}, "frequency_below_which_heat_is_carried_in_100_nm_grains_cm-1": {"50%": 77, "90%": 164}, "percent_of_heat_by_the_lowest_three_branches_in_100_nm_grains": 67, "lattice_thermal_diffusivity_mm2_per_s": 13, "isochoric_heat_capacity_MJ_per_m3_K": 1.93, "heat_carriers": {"median_free_path_nm": 140, "median_speed_km_per_s": 2.8, "median_lifetime_ps": 38, "percent_of_heat_capacity_that_carries_half_the_heat": 2.3}, "heat_carriers_along_the_best_direction": {"median_speed_km_per_s": 2.4, "median_lifetime_ps": 37, "percent_of_heat_capacity_that_carries_half_the_heat": 1.5}, "heat_carriers_along_the_worst_direction": {"median_speed_km_per_s": 1.6, "median_lifetime_ps": 61, "percent_of_heat_capacity_that_carries_half_the_heat": 0.16}, "frequency_below_which_heat_is_carried_cm-1": {"50%": 61, "90%": 116}, "percent_of_heat_by_frequency_cm-1": {"0 to 40": 27, "40 to 60": 20, "60 to 80": 21, "80 to 100": 17, "100 to 120": 6, "120 to 140": 2, "140 to 160": 2, "over 160": 5}, "percent_of_heat_by_branch": {"1": 19, "2": 27, "3": 35, "4": 6, "5": 3, "6": 1, "7 to 36": 9}, "modes_that_carry_the_most_heat": [{"branch": 3, "at": "q = (1/9, 0, 0)", "equivalent_wavevectors": 6, "frequency_cm-1": 35, "speed_km_per_s": 5.4, "lifetime_ps": 110, "percent_of_heat": 3.5}, {"branch": 3, "at": "q = (0, 1/9, 1/3)", "equivalent_wavevectors": 6, "frequency_cm-1": 36, "speed_km_per_s": 5.1, "lifetime_ps": 100, "percent_of_heat": 2.6}, {"branch": 3, "at": "q = (1/9, 0, 1/3)", "equivalent_wavevectors": 6, "frequency_cm-1": 36, "speed_km_per_s": 5.1, "lifetime_ps": 96, "percent_of_heat": 2.5}, {"branch": 3, "at": "q = (1/9, 1/9, 1/3)", "equivalent_wavevectors": 12, "frequency_cm-1": 59, "speed_km_per_s": 4.8, "lifetime_ps": 52, "percent_of_heat": 1.9}, {"branch": 2, "at": "q = (1/9, 0, 0)", "equivalent_wavevectors": 6, "frequency_cm-1": 21, "speed_km_per_s": 3.3, "lifetime_ps": 160, "percent_of_heat": 1.8}, {"branch": 3, "at": "q = (1/9, 1/9, 2/3)", "equivalent_wavevectors": 12, "frequency_cm-1": 60, "speed_km_per_s": 4.5, "lifetime_ps": 43, "percent_of_heat": 1.4}, {"branch": 2, "at": "q = (0, 1/9, 1/3)", "equivalent_wavevectors": 6, "frequency_cm-1": 23, "speed_km_per_s": 3.1, "lifetime_ps": 120, "percent_of_heat": 1.2}, {"branch": 3, "at": "q = (1/9, 1/9, 0)", "equivalent_wavevectors": 6, "frequency_cm-1": 58, "speed_km_per_s": 4.8, "lifetime_ps": 55, "percent_of_heat": 1.1}], "heat_capacity_weighted_anharmonic_linewidth_percent_of_frequency": 0.31, "cubic_forces_at_classical_thermal_displacements_percent_of_harmonic": 17, "four_phonon_percent_of_heat_carrying_phonons_scattering": 6, "tunnelling_percent_of_conductivity": 1}, "ground_state": {"method": "r²SCAN+rVV10", "program": "dft", "energy_above_hull_meV_per_atom": 23, "magnetic_order": "antiferromagnetic"}, "notes_on_the_results": {"notes": ["The forces are those of the antiferromagnetic state that was calculated, at 0 K. Its spins then have less symmetry than the crystal, so the fit averages the force constants over their domains, and misses the harmonic forces by 7.6%. Heat that the spins carry is left out, and so is their scattering of phonons. That scattering would lower the lattice's part, above all where the spins are disordered. In our test at 300 K, MnF₂, MnO and MnTe, and NiO and Fe₂O₃ with a U, came out at 0.7 to 1.4 times their measured conductivities, but Cr₂O₃ at 3.4 times.", "The conductivity would be 7% higher without four-phonon scattering, and 11% lower in the relaxation-time approximation.", "Our own correction for the longest sound waves, which phono3py's mesh samples poorly, gives 7% of the conductivity.", "By the fitted force constants, the lowest optical mode at Γ is 108 cm⁻¹, moving the atoms mostly along c, with 48% of its kinetic energy on Pt, 30% on S (17% on S1 and 13% on S2) and 22% on Mn; and the lowest mode of the waves that double the cell, at q = (0, 0, 3/2), is 23 cm⁻¹, moving the atoms mostly perpendicular to c, with 41% of its kinetic energy on S (31% on S2 and 10% on S1), 32% on Pt and 27% on Mn. Under 40 cm⁻¹ the fit can be off by tens of cm⁻¹, and can hide a weak instability. A mode can be low because its atoms are heavy, so these shares needn't show which atom is held most loosely.", "A separate calculation of its harmonic spectrum, by frozen waves, found no imaginary mode at its own wavevectors.", "The remaining notes are on the crystal's structure and ground state.", "The crystal's relaxation began in space group C2/m with 12 atoms in the primitive cell, and ended within 0.03 Å of the higher symmetry of space group R-3m.", "In its magnetic order, a distortion strains the crystal by up to 0.2% and shifts atoms by up to 0.01 Å, which is averaged out in the structure that is given."]}, "run_times": {"this_property": ["Drawing of randomly displaced supercells: 1 s on 4 vCPUs (AMD EPYC).", "r²SCAN+rVV10 single point, 50 runs (spin-polarised): from 21 s (72 atoms, 6 k-points) to 1.7 min (120 atoms, 2×2×2 k-mesh) on 16 vCPUs (AMD EPYC), summing to 43 min.", "PBEsol+U single point, 7 runs (24 atoms, spin-polarised): from 12 s (24 k-points) to 48 s (96 k-points) on 16 vCPUs (AMD EPYC), summing to 2.1 min.", "PBEsol+U single point, 6 runs (24 atoms, 12 k-points, spin-polarised, light settings): 19 to 31 s each on 4 vCPUs (AMD EPYC), summing to 2.6 min.", "PBEsol+U search for the lowest filling of the orbitals, 2 runs (24 atoms, spin-polarised, light settings): 17 s (8 k-points) and 60 s (12 k-points) on 4 vCPUs (AMD EPYC).", "PBEsol+U relaxation, 2 runs (24 atoms, spin-polarised): 66 s (96 k-points, 2 steps) and 71 s (60 k-points, 7 steps) on 16 vCPUs (AMD EPYC).", "PBEsol+U single point with band energies, 2 runs (24 atoms, 96 k-points, spin-polarised): 69 s (bands at 66 k-points) and 1.8 min (bands at 133 k-points) on 16 vCPUs (AMD EPYC).", "PBEsol+U DFPT permittivity and Born charges with their ground state (24 atoms, 96 k-points, spin-polarised): 26 min on 32 vCPUs (AMD EPYC).", "phono3py and FourPhonon, phonon Boltzmann transport with three-phonon scattering and randomly sampled four-phonon processes, after a fit of force constants to given forces (12 atoms, 729 three-phonon q-points): 3.5 min on 16 vCPUs (AMD EPYC).", "Together these used 29 vCPU-hours."]}}